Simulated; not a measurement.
{"formula": "Ra2MgPoO6", "space_group": "Fm-3m", "property": "refractive index and optical absorption", "method": {"name": "r²SCAN by independent particles, moved to HSE06's gap, without excitons, local fields, phonons or spin–orbit coupling", "program": "dft", "known_error": "In our tests on 54 crystals with direct gaps over 1.2 eV, it missed the refractive index measured below the gap by 3% on average, while Abbe numbers were about a quarter too high, and absorption near the edge was often only half the measured."}, "notes": ["The onsets share the error of HSE06's gap. In our tests on 150 semiconductors to which it gave 1 to 4 eV, HSE06 missed the measured gap by 0.3 eV on average, and was up to about 1 eV too narrow in ionic ones.", "The remaining notes are on the crystal's structure and ground state.", "Nearly all the compounds of Po and Ra from which the hull is built are copies of like elements' compounds, so a missing competing phase is likelier than usual."], "caution": "Some of these results are doubtful; see the notes after them.", "structure": {"cell": {"a": 8.423}, "sites": [["Ra", "8c", 0.25, 0.25, 0.25], ["Mg", "4a", 0, 0, 0], ["Po", "4b", 0.5, 0.5, 0.5], ["O", "24e", 0.2556, 0, 0]], "relaxed_in": "r²SCAN", "starting_structure": "a guess, made by putting other elements into another crystal's structure, with its cell estimated from like compounds, by learned potentials and a fit to DFT's volumes"}, "values": {"refractive_index_at_long_wavelengths": 2.09, "electronic_permittivity": 4.37, "refractive_index_at_589_nm": 2.39, "abbe_number": null, "onset_of_direct_absorption_at_1_per_μm_eV": 2.09, "onset_above_band_gap_eV": 0.31, "onset_of_direct_absorption_at_10_per_μm_eV": 3.32, "direct_absorption_at_589_nm_per_μm": 1.5, "efficiency_of_an_ideal_solar_cell_0.5_μm_thick_by_direct_absorption_percent": 17.6}, "ground_state": {"method": "r²SCAN", "program": "dft", "energy_above_hull_meV_per_atom": 0, "magnetic_order": "none"}, "notes_on_the_results": {"notes": ["Every transition is moved up by 0.96 eV, which makes the least direct gap 1.79 eV, as in HSE06. That is also its band gap.", "The transition across r²SCAN's least direct gap, at Γ, is forbidden or nearly so: its Kane energy 2|p|²/m is under 0.01 eV. The first transition at that point whose mean Kane energy is 1 eV or more lies 0.30 eV higher.", "Direct absorption that is under 1 per μm, but can still matter in a thick piece, begins at the least direct gap of 1.79 eV.", "Up to 9 eV, the mean ε₂, smoothed by 0.1 eV, has peaks of 1.4 at 3.9 eV and 5.1 at 7.8 eV.", "Light of 589 nm lies above the direct gap, so the index there is the real part of a complex one, which we haven't tested and which can change fast with the wavelength. The index doesn't rise from 656 nm to 486, where it is 2.23 and 2.22, so it has no Abbe number.", "Sunlight (AM1.5G) offers 20.0 mA/cm² above the band gap of 1.79 eV, of which a film 500 nm thick on a mirror, with no reflection at its front, absorbs 13.0. With only the radiative loss of a perfect absorber with that gap, a film's efficiency would be 17.6%. That is as uncertain as the absorption near the edge.", "The shift exceeds the gap that it corrects, so the strength of the absorption near the edge is uncertain. If p, d or f levels of Po form a band edge, spin–orbit coupling mixes them, which can brighten a weak or forbidden transition, though not one that parity forbids.", "The remaining notes are on the crystal's structure and ground state.", "Spin–orbit coupling narrows the gap in r²SCAN little, if at all. In our tests on such compounds of Pb, Bi or Po, that gap was typically 20 to 30% narrower than HSE06's, which may itself be too wide."]}, "run_times": {"this_property": ["HSE06 single point with band energies (10 atoms, 5×5×5 k-mesh, bands at 3 k-points): 57 s on 16 vCPUs (Intel Xeon).", "r²SCAN single point with independent-particle optics, 2 runs (10 atoms, 6×6×6 k-mesh): 15 s (1 k-point for the optics, 24 empty bands) and 92 s (42 empty bands, k·p interpolation between the k-points) on 4 vCPUs (Intel Xeon).", "Together these used 22 vCPU-minutes."]}}